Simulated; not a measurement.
{"formula": "KC6HO4Cl2·2H2O", "space_group": "P2_1/c", "property": "band gap", "method": {"name": "HSE06, without phonons or spin–orbit coupling, but for the values that name the coupling", "program": "dft", "known_error": "In our tests on 150 semiconductors to which it gave 1 to 4 eV, HSE06 missed the measured gap by 0.3 eV on average, and was up to about 1 eV too narrow in ionic ones."}, "notes": ["Coordinates of k are in the reciprocal axes of the conventional cell."], "values": {"band_gap_eV": 2.25, "gap_type": "direct", "valence_top_at": "zone-boundary point k = (0, 0.5, 0.5)", "conduction_bottom_at": "zone-boundary point k = (0, 0.5, 0.5)", "least_direct_gap_eV": 2.25, "band_gap_with_spin_orbit_eV": 2.25}, "structure": {"cell": {"a": 9.828, "b": 15.208, "c": 6.166, "beta": 98.15}, "sites": [["K", "4e", 0.1845, 0.0579, 0.1559], ["H", "4e", 0.2103, 0.2114, 0.8088], ["H", "4e", 0.3341, 0.1108, 0.6603], ["H", "4e", 0.3629, 0.2109, 0.9253], ["H", "4e", 0.3755, 0.0228, 0.5508], ["H", "4e", 0.4985, 0.6555, 0.9578], ["C", "4e", 0.0503, 0.7347, 0.3473], ["C", "4e", 0.1059, 0.6798, 0.8677], ["C", "4e", 0.1517, 0.6573, 0.3782], ["C", "4e", 0.2481, 0.6614, 0.8993], ["C", "4e", 0.2968, 0.6769, 0.4084], ["C", "4e", 0.3441, 0.7385, 0.9218], ["O", "4e", 0.0741, 0.217, 0.191], ["O", "4e", 0.1058, 0.5822, 0.3771], ["O", "4e", 0.2872, 0.173, 0.8674], ["O", "4e", 0.3011, 0.5869, 0.9078], ["O", "4e", 0.3722, 0.0861, 0.5331], ["O", "4e", 0.4757, 0.7206, 0.9547], ["Cl", "4e", 0.0049, 0.0917, 0.6523], ["Cl", "4e", 0.4106, 0.5901, 0.4325]], "relaxed_in": "r²SCAN+rVV10", "starting_structure": "a measured one from the Crystallography Open Database"}, "ground_state": {"method": "r²SCAN+rVV10", "program": "dft", "energy_above_hull_meV_per_atom": 228, "band_gap_eV": 1.55, "magnetic_order": "none"}, "notes_on_the_results": {"notes": ["The conduction bands are as low at the zone-boundary point k = (0.5, 0, −0.5), to within 0.01 eV.", "Spin–orbit coupling doesn't change the gap in r²SCAN on this structure, and so is taken not to change HSE06's.", "The remaining notes are on the crystal's structure and ground state.", "Its volume ends 7% smaller than in the measured structure from which it began. The calculation leaves out thermal and zero-point expansion."]}, "run_times": {"this_property": ["HSE06 single point with band energies (80 atoms, 8 k-points, bands at 6 k-points): 53 s on 32 vCPUs (AMD EPYC).", "r²SCAN single point, 2 runs (80 atoms): 10 s (12 k-points) and 24 s (48 k-points) on 16 vCPUs (AMD EPYC).", "r²SCAN single point with band energies, 2 runs (80 atoms, 12 k-points): 18 s (bands at 22 k-points) and 39 s (bands at 46 k-points) on 16 vCPUs (AMD EPYC).", "r²SCAN+SOC single point with band energies (80 atoms, 12 k-points, with a search for the band edges over many further k-points): 3.2 min on 16 vCPUs (AMD EPYC).", "Together these used 1.7 vCPU-hours.", "Of these, the runs added for a study of the band edges with spin–orbit coupling (methods run: r²SCAN, r²SCAN+SOC) used 75 vCPU-minutes.", "A calculation may also rest on runs that weren't added for it."]}}